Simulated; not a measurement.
{"series": "Core levels after a step on several surfaces: Mo(NtBu)₂(NMe₂)₂ binds at X–H and loses NMe₂ as HNMe₂", "what_changes": "the surface", "about": "These values are gathered from the members' own records, and the series may have further members that aren't given here. A pair of members is compared in the methods that have both. The methods disagree on it if two put it in opposite orders, each by more than any stated margin, and it's otherwise too close to tell if one is within that margin. Signs are counted likewise. A percentage is null where the mean size is within the margin. Agreement between methods doesn't show that they're right.", "quantities": [{"quantity": "Mo 3d5/2 binding energy from the clean face's vacuum level, in eV", "methods_and_checks": ["Plane-wave PAW DFT in VASP 6.6.1, as the difference of total energies with and without a core hole, corrected on a surface for the hole's periodic images. Each functional takes the same structure, which r²SCAN+rVV10 in our DFT code relaxed, mostly from a learned potential's proposal. Each element's binding energies are tied to one measured line, so the functionals' agreement on their size shows little, and it's their changes between members that test them. The runs have a frozen core, and on our test molecules r²SCAN's 2p shifts of Al, Si, P and S were on average 6 to 7% larger than all-electron PySCF's, by up to 0.6 eV, and some metals' were off by as large a share or more. A small shift whose initial- and final-state parts nearly cancel can be off by a larger one. A member with unlike atoms of an element gives the sort that its note names. Unless the quantity names an element, that atom can be of another element from one member to the next, as the one that binds comes first. Outside metals each face has its own zero, its vacuum level, so a change of binding energy between faces includes that of their potentials, and spectra wouldn't show it as it stands. Members can differ in their site and coverage, and their own records have the known errors."], "members": [{"member": "Si(100)-(2×1), with one H on each dimer atom", "note": "3d5/2 of Mo in C10H24MoN3, bonded to 3 N, and to Si of the surface; its sort is unchecked against measurements", "r²SCAN": 234.51, "HSE06": 234.98, "PBEsol": 234.2}, {"member": "hydroxylated monoclinic HfO₂(-111), with 2.3 terminal OH and 2.3 bridging OH per nm²", "note": "3d5/2 of Mo in C10H24MoN3, bonded to 3 N, and to 2 O of the surface; its own record has a doubt; its sort is unchecked against measurements", "r²SCAN": 235.84, "HSE06": 236.48, "PBEsol": 235.46}, {"member": "hydroxylated α-Al₂O₃(0001), with 15.3 bridging OH per nm²", "note": "3d5/2 of Mo in C10H24MoN3, bonded to 3 N, and to O of the surface; its own record has a doubt; its sort is unchecked against measurements", "r²SCAN": 235.01, "HSE06": 235.63, "PBEsol": 234.65}, {"member": "α-cristobalite SiO₂(101) with 4.9 single silanols per nm²", "note": "3d5/2 of Mo in C10H24MoN3, bonded to 3 N, and to O of the surface; its sort is unchecked against measurements", "r²SCAN": 236.14, "HSE06": 236.74, "PBEsol": 235.76}, {"member": "β-Si₃N₄(0001) with 6.0 NH₂ and 6.0 NH per nm²", "note": "3d5/2 of Mo in C10H24MoN3, bonded to 3 N, and to N of the surface; its sort is unchecked against measurements", "r²SCAN": 234.43, "HSE06": 235.01, "PBEsol": 234.07}], "agreement": {"margin": 0.1, "all methods": {"on_each_member's_sign": {"agree": 5, "disagree": 0}, "on_each_pair's_order": {"agree": 9, "disagree": 0, "too_close_to_tell": 1}}, "HSE06 against r²SCAN": {"on_each_member's_sign": {"agree": 5, "disagree": 0}, "on_each_pair's_order": {"agree": 9, "disagree": 0, "too_close_to_tell": 1}, "mean_difference": 0.582, "mean_absolute_difference_as_percent_of_the_mean_size": 0.2, "mean_absolute_difference_in_changes_between_members_as_percent_of_their_mean_size": 8.0}, "PBEsol against r²SCAN": {"on_each_member's_sign": {"agree": 5, "disagree": 0}, "on_each_pair's_order": {"agree": 9, "disagree": 0, "too_close_to_tell": 1}, "mean_difference": -0.358, "mean_absolute_difference_as_percent_of_the_mean_size": 0.2, "mean_absolute_difference_in_changes_between_members_as_percent_of_their_mean_size": 3.4}}}, {"quantity": "N 1s binding energy from the clean face's vacuum level, in eV", "methods_and_checks": ["Plane-wave PAW DFT in VASP 6.6.1, as the difference of total energies with and without a core hole, corrected on a surface for the hole's periodic images. Each functional takes the same structure, which r²SCAN+rVV10 in our DFT code relaxed, mostly from a learned potential's proposal. Each element's binding energies are tied to one measured line, so the functionals' agreement on their size shows little, and it's their changes between members that test them. The runs have a frozen core, and on our test molecules r²SCAN's 2p shifts of Al, Si, P and S were on average 6 to 7% larger than all-electron PySCF's, by up to 0.6 eV, and some metals' were off by as large a share or more. A small shift whose initial- and final-state parts nearly cancel can be off by a larger one. A member with unlike atoms of an element gives the sort that its note names. Unless the quantity names an element, that atom can be of another element from one member to the next, as the one that binds comes first. Outside metals each face has its own zero, its vacuum level, so a change of binding energy between faces includes that of their potentials, and spectra wouldn't show it as it stands. Members can differ in their site and coverage, and their own records have the known errors."], "members": [{"member": "Si(100)-(2×1), with one H on each dimer atom", "note": "1s of N in C10H24MoN3, bonded to C and Mo; its sort is unchecked against measurements", "r²SCAN": 401.84, "HSE06": 401.9, "PBEsol": 402.04}, {"member": "hydroxylated monoclinic HfO₂(-111), with 2.3 terminal OH and 2.3 bridging OH per nm²", "note": "1s of N in C10H24MoN3, bonded to 2 C and Mo, and to Hf of the surface; its sort is unchecked against measurements", "r²SCAN": 403.3, "HSE06": 403.42, "PBEsol": 403.45}, {"member": "hydroxylated α-Al₂O₃(0001), with 15.3 bridging OH per nm²", "note": "1s of N in C10H24MoN3, bonded to 2 C and Mo; its own record has a doubt; its sort is unchecked against measurements", "r²SCAN": 402.8, "HSE06": 402.86, "PBEsol": 402.98}, {"member": "α-cristobalite SiO₂(101) with 4.9 single silanols per nm²", "note": "1s of N in C10H24MoN3, bonded to C and Mo; its sort is unchecked against measurements", "r²SCAN": 402.78, "HSE06": 402.9, "PBEsol": 402.97}, {"member": "β-Si₃N₄(0001) with 6.0 NH₂ and 6.0 NH per nm²", "note": "1s of N in C10H24MoN3, bonded to 2 C and Mo; its sort is unchecked against measurements", "r²SCAN": 402.31, "HSE06": 402.35, "PBEsol": 402.47}], "agreement": {"margin": 0.1, "all methods": {"on_each_member's_sign": {"agree": 5, "disagree": 0}, "on_each_pair's_order": {"agree": 9, "disagree": 0, "too_close_to_tell": 1}}, "HSE06 against r²SCAN": {"on_each_member's_sign": {"agree": 5, "disagree": 0}, "on_each_pair's_order": {"agree": 9, "disagree": 0, "too_close_to_tell": 1}, "mean_difference": 0.08, "mean_absolute_difference_as_percent_of_the_mean_size": 0.0, "mean_absolute_difference_in_changes_between_members_as_percent_of_their_mean_size": 6.5}, "PBEsol against r²SCAN": {"on_each_member's_sign": {"agree": 5, "disagree": 0}, "on_each_pair's_order": {"agree": 9, "disagree": 0, "too_close_to_tell": 1}, "mean_difference": 0.176, "mean_absolute_difference_as_percent_of_the_mean_size": 0.0, "mean_absolute_difference_in_changes_between_members_as_percent_of_their_mean_size": 3.8}}}, {"quantity": "C 1s binding energy from the clean face's vacuum level, in eV", "methods_and_checks": ["Plane-wave PAW DFT in VASP 6.6.1, as the difference of total energies with and without a core hole, corrected on a surface for the hole's periodic images. Each functional takes the same structure, which r²SCAN+rVV10 in our DFT code relaxed, mostly from a learned potential's proposal. Each element's binding energies are tied to one measured line, so the functionals' agreement on their size shows little, and it's their changes between members that test them. The runs have a frozen core, and on our test molecules r²SCAN's 2p shifts of Al, Si, P and S were on average 6 to 7% larger than all-electron PySCF's, by up to 0.6 eV, and some metals' were off by as large a share or more. A small shift whose initial- and final-state parts nearly cancel can be off by a larger one. A member with unlike atoms of an element gives the sort that its note names. Unless the quantity names an element, that atom can be of another element from one member to the next, as the one that binds comes first. Outside metals each face has its own zero, its vacuum level, so a change of binding energy between faces includes that of their potentials, and spectra wouldn't show it as it stands. Members can differ in their site and coverage, and their own records have the known errors."], "members": [{"member": "Si(100)-(2×1), with one H on each dimer atom", "note": "1s of C in C10H24MoN3, bonded to 3 H and N; its sort is unchecked against measurements", "r²SCAN": 290.64, "HSE06": 290.64, "PBEsol": 290.6}, {"member": "hydroxylated monoclinic HfO₂(-111), with 2.3 terminal OH and 2.3 bridging OH per nm²", "note": "1s of C in C10H24MoN3, bonded to 3 H and N; its sort is unchecked against measurements", "r²SCAN": 289.99, "HSE06": 290.04, "PBEsol": 289.93}, {"member": "hydroxylated α-Al₂O₃(0001), with 15.3 bridging OH per nm²", "note": "1s of C in C10H24MoN3, bonded to 3 H and N; its own record has a doubt; its sort is unchecked against measurements", "r²SCAN": 290.3, "HSE06": 290.32, "PBEsol": 290.25}, {"member": "α-cristobalite SiO₂(101) with 4.9 single silanols per nm²", "note": "1s of C in C10H24MoN3, bonded to 3 H and N; its sort is unchecked against measurements", "r²SCAN": 291.23, "HSE06": 291.25, "PBEsol": 291.18}, {"member": "β-Si₃N₄(0001) with 6.0 NH₂ and 6.0 NH per nm²", "note": "1s of C in C10H24MoN3, bonded to 3 H and N; its sort is unchecked against measurements", "r²SCAN": 289.76, "HSE06": 289.77, "PBEsol": 289.69}], "agreement": {"margin": 0.1, "all methods": {"on_each_member's_sign": {"agree": 5, "disagree": 0}, "on_each_pair's_order": {"agree": 10, "disagree": 0}}, "HSE06 against r²SCAN": {"on_each_member's_sign": {"agree": 5, "disagree": 0}, "on_each_pair's_order": {"agree": 10, "disagree": 0}, "mean_difference": 0.02, "mean_absolute_difference_as_percent_of_the_mean_size": 0.0, "mean_absolute_difference_in_changes_between_members_as_percent_of_their_mean_size": 3.1}, "PBEsol against r²SCAN": {"on_each_member's_sign": {"agree": 5, "disagree": 0}, "on_each_pair's_order": {"agree": 10, "disagree": 0}, "mean_difference": -0.054, "mean_absolute_difference_as_percent_of_the_mean_size": 0.0, "mean_absolute_difference_in_changes_between_members_as_percent_of_their_mean_size": 1.9}}}, {"quantity": "shift from the substrate's own line, of a surface atom that the species has changed, in eV", "methods_and_checks": ["Plane-wave PAW DFT in VASP 6.6.1, as the difference of total energies with and without a core hole, corrected on a surface for the hole's periodic images. Each functional takes the same structure, which r²SCAN+rVV10 in our DFT code relaxed, mostly from a learned potential's proposal. Each element's binding energies are tied to one measured line, so the functionals' agreement on their size shows little, and it's their changes between members that test them. The runs have a frozen core, and on our test molecules r²SCAN's 2p shifts of Al, Si, P and S were on average 6 to 7% larger than all-electron PySCF's, by up to 0.6 eV, and some metals' were off by as large a share or more. A small shift whose initial- and final-state parts nearly cancel can be off by a larger one. A member with unlike atoms of an element gives the sort that its note names. Unless the quantity names an element, that atom can be of another element from one member to the next, as the one that binds comes first. Outside metals each face has its own zero, its vacuum level, so a change of binding energy between faces includes that of their potentials, and spectra wouldn't show it as it stands. Members can differ in their site and coverage, and their own records have the known errors."], "members": [{"member": "Si(100)-(2×1), with one H on each dimer atom", "note": "2p3/2 of surface Si bonded to 3 Si, and to Mo of the species; its sort is unchecked against measurements", "r²SCAN": -0.15, "HSE06": -0.11, "PBEsol": -0.12}, {"member": "hydroxylated monoclinic HfO₂(-111), with 2.3 terminal OH and 2.3 bridging OH per nm²", "note": "4f7/2 of surface Hf bonded to 6 O, and to N of the species; its sort is unchecked against measurements", "r²SCAN": 0.02, "HSE06": 0.05, "PBEsol": 0.01}, {"member": "hydroxylated α-Al₂O₃(0001), with 15.3 bridging OH per nm²", "note": "1s of surface O bonded to 2 Al, and to Mo of the species; its own record has a doubt; its sort is unchecked against measurements", "r²SCAN": 0.04, "HSE06": 0.09, "PBEsol": 0.08}, {"member": "α-cristobalite SiO₂(101) with 4.9 single silanols per nm²", "note": "1s of surface O bonded to Si, and to Mo of the species; its sort is unchecked against measurements", "r²SCAN": -1.36, "HSE06": -1.35, "PBEsol": -1.29}, {"member": "β-Si₃N₄(0001) with 6.0 NH₂ and 6.0 NH per nm²", "note": "1s of surface N bonded to H and Si, and to Mo of the species; its sort is unchecked against measurements", "r²SCAN": 0.42, "HSE06": 0.45, "PBEsol": 0.4}], "agreement": {"margin": 0.1, "all methods": {"on_each_member's_sign": {"agree": 3, "disagree": 0, "too_close_to_tell": 2}, "on_each_pair's_order": {"agree": 9, "disagree": 0, "too_close_to_tell": 1}}, "HSE06 against r²SCAN": {"on_each_member's_sign": {"agree": 3, "disagree": 0, "too_close_to_tell": 2}, "on_each_pair's_order": {"agree": 9, "disagree": 0, "too_close_to_tell": 1}, "mean_difference": 0.032, "mean_absolute_difference_as_percent_of_the_mean_size": 8.0, "mean_absolute_difference_in_changes_between_members_as_percent_of_their_mean_size": 2.4}, "PBEsol against r²SCAN": {"on_each_member's_sign": {"agree": 3, "disagree": 0, "too_close_to_tell": 2}, "on_each_pair's_order": {"agree": 9, "disagree": 0, "too_close_to_tell": 1}, "mean_difference": 0.022, "mean_absolute_difference_as_percent_of_the_mean_size": 8.5, "mean_absolute_difference_in_changes_between_members_as_percent_of_their_mean_size": 6.1}}}]}